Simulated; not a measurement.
{"formula": "Mg2RuH6", "space_group": "Fm-3m", "property": "relaxed structure and formation energy", "method": {"name": "r²SCAN", "program": "dft", "known_error": "On compounds other than oxides and halides in our tests, it missed measured formation enthalpies by 0.06 eV per atom and volumes by 1.6% on average. Its competing phases and elements may have used one too. Put on one zero, their energies agreed within 0.13 meV per atom in nine of ten, but about one magnetic run in fifty ended in another state."}, "notes": ["The hull is built from a list of measured and predicted phases of these elements, in the same method. Most of those were relaxed by a learned potential and then loosely by DFT, which in a few left the potential's cell as it was.", "In our tests the cohesive energies of 22 transition metals missed by 0.4 eV per atom on average, and a compound carries its elements' errors in proportion.", "The formation energy leaves out zero-point energy, which matters with so much hydrogen.", "The formation energy is relative to hcp Mg, hcp Ru and H₂ molecules.", "Our list of phases has no other structure of this formula, so none was compared.", "The gap in r²SCAN is typically 20 to 30% too narrow, by our tests."], "caution": "Some of these results are doubtful; see the notes after them.", "structure": {"cell": {"a": 6.605}, "sites": [["Mg", "8c", 0.25, 0.25, 0.25], ["Ru", "4a", 0, 0, 0], ["H", "24e", 0.2526, 0, 0]], "relaxed_in": "r²SCAN", "before_relaxation": {"source": "a calculated one from the Materials Project", "space_group": "Fm-3m", "cell": {"a": 6.595}, "sites": [["Mg", "8c", 0.25, 0.25, 0.25], ["Ru", "4a", 0, 0, 0], ["H", "24e", 0.253, 0, 0]]}}, "values": {"formation_energy_eV_per_atom": -0.403, "energy_above_hull_meV_per_atom": 0, "cohesive_energy_eV_per_atom": 3.04, "band_gap_eV": 3.51, "gap_is_direct": true, "least_direct_gap_eV": 3.51, "density_g_per_cm3": 3.59, "volume_Å3_per_atom": 8.01, "magnetic_order": "none", "dimensions_of_bonding": 3, "is_polar": false, "nearest_neighbours_Å": {"Ru–H": 1.67, "Mg–H": 2.34}, "neighbours": {"Mg": "12 H at 2.34 Å [MgH₁₂ cuboctahedron]", "Ru": "6 H at 1.67 Å [RuH₆ octahedron]", "H": "1 Ru at 1.67 Å and 4 Mg at 2.34 Å"}, "shortest_distances_of_other_pairs_Å": {"Mg–Ru": 2.86, "Mg–Mg": 3.3}, "lowest_mixture_of_other_formulas": [{"formula": "Mg2RuH4", "space_group": "Cmcm", "share_of_atoms": 0.778, "formation_energy_eV_per_atom": -0.397, "structure_is_from": "the Materials Project"}, {"formula": "H2", "share_of_atoms": 0.222}], "energy_above_that_mixture_meV_per_atom": -94}, "notes_on_the_results": {"notes": ["A learned potential took the relaxation's first steps, and DFT finished it. Its relaxation looked for no distortion of lower symmetry, except any that an order of spins or orbitals brings. A separate calculation of its harmonic phonons, in the same method, gave an imaginary mode. That may mean that the crystal would distort at 0 K. These values are for the structure as given.", "Through its 12 H, Mg shares faces with 6 Mg and 4 Ru, and corners with 12 Mg. Through its 6 H, Ru shares faces with 8 Mg.", "The relaxed crystal is itself among the listed phases, one from the Materials Project, and the Materials Project or the COD lists a sample in its space group.", "No moments survive from a start with parallel spins.", "The band gap is direct, at X. The valence bands are as high at W, to within 0.01 eV."]}, "run_times": {"relaxation_and_ground_state": ["r²SCAN single point, 2 runs (9 atoms): 3 s (5×5×5 k-mesh, spin-polarised) and 5 s (8×8×8 k-mesh) on 4 vCPUs (AMD EPYC).", "r²SCAN relaxation (9 atoms, 5×5×5 k-mesh, 5 steps): 5 s on 4 vCPUs (AMD EPYC).", "r²SCAN single point with band energies, 2 runs (9 atoms, 5×5×5 k-mesh): 3 s (bands at 15 k-points) and 5 s (bands at 47 k-points) on 4 vCPUs (AMD EPYC).", "Together these used 84 vCPU-seconds."]}}